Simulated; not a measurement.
{"what": "The least recoil energy that knocks Si(OH)₂ off a surface, as in sputtering and in the ion step of plasma atomic layer etching", "surface": "α-quartz SiO₂(0001) with 9.7 geminal silanols per nm²", "kick": "It's given to the group Si(OH)₂, led by its Si, along the outward normal. All its atoms get the same velocity, whereas a real collision usually hits one. Of a recoil of the Si alone, only 45% would be the motion of the group as a whole, so its threshold could be quite different.", "series": "Other records change the material, its ending, the modifier, its coverage, the kicked atoms or the angle.", "method": "Born–Oppenheimer molecular dynamics in plane-wave PAW DFT, with r²SCAN in VASP, a cutoff of 400 eV and no dipole correction. It has Γ alone, Gaussian smearing of 0.08 eV, whose free energy it follows, and the PAW files H, O and Si.", "search": "The kicked atoms are given one common velocity, and the rest start still, at 0 K. Velocity Verlet moves them on VASP's forces, with no thermostat and a time step that keeps each move under about 0.1 Å. As bonds stretch, the electrons are solved again from spin-polarised starts, and a lower state is taken. A trial near the threshold then goes back to about where that state became the lower. The energy that it still gains is added to the outward motion of the kicked atoms and their ligands. A trial ends once the leading atom has turned back, or has come clear, with whatever it carries, by 2.5 Å more than the covalent radii's sum and at least 4 Å, or by 0.8 Å less once it's over the whole slab and pulled by under 0.2 eV/Å. One that does neither in 1.6 ps or 700 steps, or that nears the slab's next image, counts as not leaving. One that is clear counts as leaving if it has energy to spare. That is its kinetic energy along the normal, less the binding that remains and the numerical drift of the total energy, of which a hot molecule, or one with atoms that weren't kicked, is charged only its rise's share. The binding comes from the slab and the fragment calculated apart, each neutral and as it stands. Kicks are tried until one that takes it off and one that doesn't lie within 6%. That assumes that a stronger kick never does less, which can fail where the atom runs into others or can take them with it. Where that seemed likely, a weaker kick was tried too.", "limits": "This is one site and one direction, and counts only the first flight. What leaves is taken to be neutral, and the electrons stay in their lowest state that was found. Their total spin is free to change, which a real flight may be too quick for, and would then cost more. There are no vibrations, which would spread the threshold, and no spin–orbit coupling, which would lower it for a heavy open-shell atom. It isn't the ion energy at which sputtering begins, since an ion passes on only part of its energy, and that has to be turned outwards.", "check_against_measurements": "Three thresholds in r²SCAN were checked against electron-beam damage. A threshold's largest part is the energy to free an atom, which was checked by 24 elements' cohesive energies, without zero-point or spin–orbit terms. In r²SCAN those are a mean of 0.36 eV (6%) off, and the differences between elements 0.51 eV (25%), of which 94% have the right sign. The three thresholds meet the marks that were set beforehand, and those differences miss theirs, of 20%. Neither check has a surface of this sort, so it's unchecked.", "slab": "H₂₈O₈₄Si₃₅, over 144 Å². The slab was cut from the bulk crystal, with five planes of Si. Its lowest layers are held at the bulk's places, and their cut bonds are capped with OH. Its top was annealed with the learned potential PET-MAD-S 1.6, and r²SCAN+rVV10 then chose among several forms. Its lattice is r²SCAN+rVV10's, from our DFT code. Its free atoms were relaxed in r²SCAN in VASP, to a largest force of 0.03 eV/Å.", "threshold_in_r²SCAN": {"eV": 16.6, "between_eV": [16.15, 17.04], "found": "as the middle of those two kicks, to within 2.7%", "the_Si_leaves_just_above_it_as": "SiO(OH)₂"}, "the_kicked_atoms": {"about": "In r²SCAN, before the kick. Bonds are judged by distance, up to 1.25 times the covalent radii's sum, but none is counted between a compound's cations, and only one for an H on a non-metal. Bader's charges scatter by about 0.1 e between like atoms.", "kicked_mass_Da": 62.1, "depth_of_the_Si_under_the_highest_atom_Å": 1.0, "bonds_to_the_rest_Å": {"Si–O": [1.62, 1.62]}, "bonds_within_the_group_Å": {"Si–O": [1.62, 1.64], "O–H": [0.98, 0.98]}, "Bader_charges_e": {"the_kicked_Si": 3.22, "the_whole_group": 1.63, "mean_of_the_atoms_that_hold_it": {"O": -1.62}}, "the_slab's_gap_on_these_k_points_eV": 6.52}, "frozen_removal_energy": {"about": "The energy to take the kicked atoms far away with every atom frozen, theirs and the slab's, as single points on the r²SCAN structure. The slab and the free atoms are each neutral, and each the lowest that a few starting spins led to. The other methods start from r²SCAN's electronic states, and only rVV10 has long-range dispersion. Nothing relaxes, so it's more than a desorption energy.", "eV": {"r²SCAN": 11.96, "r²SCAN+rVV10": 12.28, "PBEsol": 11.95, "RPBE": 10.3, "HSE06": 11.65}, "the_methods": "agree that it costs energy", "spread_eV": 1.98, "spread_%_of_r²SCAN's": 16.6, "moments_in_r²SCAN_μB": {"free Si(OH)₂": 0, "the slab that is left": 2.0}}, "trials_in_r²SCAN": [{"kick_eV": 16.15, "outcome": "the Si turned back", "after_fs": 359, "steps_calculated": 249, "highest_rise_of_the_group's_centre_Å": 2.46, "drift_of_the_total_energy_%_of_the_kick": 4.8}, {"kick_eV": 17.04, "outcome": "SiO(OH)₂ leaves", "after_fs": 366, "steps_calculated": 284, "highest_rise_of_the_group's_centre_Å": 4.99, "binding_that_remains_eV": 0.03, "spare_eV": 0.17, "drift_of_the_total_energy_%_of_the_kick": 4.3}], "the_slowest_flight_that_left": {"about": "In r²SCAN, after the kick of 17.04 eV. The rise, the kinetic energy and the pull are along the normal, for the centre of mass of the kicked atoms with any ligands that hung on them, less any that have broken away. Their moment is that within the PAW spheres, which hold only part of it.", "columns": ["fs", "rise_Å", "kinetic_energy_eV", "the_cell's_potential_energy_eV", "pull_back_eV_per_Å", "moment_μB"], "rows": [[7.45, 0.53, 14.31, 2.46, 8.29, 0.0], [16.48, 1.07, 9.35, 5.91, 9.38, 0.0], [26.6, 1.54, 5.03, 8.84, 8.92, 0.0], [42.45, 2.01, 1.42, 11.35, 4.21, 0.0], [72.28, 2.51, 0.44, 12.53, 1.07, 0.0], [119.58, 3.01, 0.18, 11.85, 2.04, 0.0], [183.05, 3.51, 0.27, 11.43, 0.9, 0.0], [254.7, 4.0, 0.3, 12.5, -2.05, 0.0], [310.47, 4.51, 0.11, 11.25, -1.96, 0.0]], "hardest_pull_eV_per_Å": 9.38, "at_a_rise_of_Å": 1.07, "as_SiO(OH)₂_comes_clear": {"angle_from_the_normal_deg": 40, "kinetic_energy_of_its_sideways_motion_eV": 0.24, "kinetic_energy_of_its_rotation_and_vibration_eV": 1.01, "kinetic_energy_of_the_slab_eV": 3.74, "largest_move_of_an_atom_of_the_slab_Å": 2.08}}, "tests_of_the_method": {"The frozen removal energy in r²SCAN on a shifted 2×2 mesh": {"eV": 11.96, "difference_eV": 0.0, "difference_%": 0.0}}, "structure": {"about": "In Å, with atoms counted from 0.", "cell": [[12.878, 0.0, 0.0], [-6.439, 11.153, 0.0], [0.0, 0.0, 23.3]], "symbols": ["Si", "Si", "Si", "Si", "Si", "Si", "Si", "O", "O", "O", "O", "O", "O", "O", "O", "O", "O", "O", "O", "O", "O", "Si", "Si", "Si", "Si", "Si", "Si", "Si", "O", "O", "O", "O", "O", "O", "O", "O", "O", "O", "O", "O", "O", "O", "Si", "Si", "Si", "Si", "Si", "Si", "Si", "O", "O", "O", "O", "O", "O", "O", "O", "O", "O", "O", "O", "O", "O", "Si", "Si", "Si", "Si", "Si", "Si", "Si", "O", "O", "O", "O", "O", "O", "O", "O", "O", "O", "O", "O", "O", "O", "Si", "Si", "Si", "Si", "Si", "Si", "Si", "O", "O", "O", "O", "O", "O", "O", "O", "O", "O", "O", "O", "O", "O", "H", "H", "H", "H", "H", "H", "H", "H", "H", "H", "H", "H", "H", "H", "O", "O", "O", "O", "O", "O", "O", "H", "H", "H", "H", "H", "H", "H", "O", "O", "O", "O", "O", "O", "O", "H", "H", "H", "H", "H", "H", "H"], "positions": [[-0.493, 2.562, 3.098], [-1.413, 7.342, 3.098], [4.106, 0.968, 3.098], [3.186, 5.748, 3.098], [2.267, 10.528, 3.098], [7.786, 4.155, 3.098], [6.866, 8.935, 3.098], [0.478, 3.7, 3.697], [-0.442, 8.48, 3.697], [5.077, 2.107, 3.697], [4.157, 6.887, 3.697], [9.677, 0.514, 3.697], [8.757, 5.293, 3.697], [-5.042, 10.073, 3.697], [-2.709, 11.097, 4.291], [2.81, 4.724, 4.291], [1.891, 9.504, 4.291], [7.41, 3.131, 4.291], [6.49, 7.911, 4.291], [-0.869, 1.538, 4.291], [-1.789, 6.317, 4.291], [-3.974, 10.299, 4.89], [1.545, 3.926, 4.89], [0.625, 8.706, 4.89], [6.144, 2.333, 4.89], [5.224, 7.113, 4.89], [10.744, 0.739, 4.89], [-3.054, 5.519, 4.89], [2.008, 2.511, 5.503], [1.09, 7.292, 5.503], [6.609, 0.919, 5.505], [5.689, 5.699, 5.503], [4.768, 10.478, 5.504], [10.288, 4.105, 5.503], [-3.51, 8.885, 5.503], [-4.651, 11.141, 6.092], [0.869, 4.768, 6.092], [-0.051, 9.548, 6.092], [5.468, 3.175, 6.091], [4.548, 7.954, 6.092], [10.068, 1.581, 6.092], [9.148, 6.362, 6.092], [1.757, 1.473, 6.716], [0.839, 6.253, 6.716], [-0.081, 11.032, 6.717], [5.438, 4.661, 6.717], [4.518, 9.439, 6.717], [10.039, 3.067, 6.717], [-3.759, 7.847, 6.717], [0.32, 1.674, 7.424], [-0.599, 6.453, 7.422], [4.919, 0.08, 7.422], [4.001, 4.861, 7.424], [3.08, 9.642, 7.424], [8.601, 3.268, 7.424], [7.683, 8.049, 7.426], [2.913, 1.698, 7.823], [1.995, 6.479, 7.823], [7.512, 0.103, 7.827], [6.595, 4.886, 7.823], [5.674, 9.663, 7.824], [-1.685, 3.292, 7.824], [-2.602, 8.073, 7.823], [-0.403, 2.615, 8.524], [-1.32, 7.395, 8.521], [4.195, 1.021, 8.521], [3.277, 5.802, 8.522], [2.357, 10.581, 8.524], [7.877, 4.209, 8.522], [6.956, 8.988, 8.525], [0.658, 3.708, 9.048], [-0.257, 8.486, 9.045], [5.256, 2.115, 9.044], [4.338, 6.895, 9.047], [9.854, 0.524, 9.047], [8.936, 5.302, 9.048], [-4.865, 10.083, 9.051], [3.725, 0.204, 9.834], [2.806, 4.984, 9.835], [1.89, 9.761, 9.837], [7.404, 3.39, 9.834], [6.486, 8.169, 9.837], [-0.874, 1.796, 9.836], [-1.792, 6.577, 9.834], [-3.96, 10.46, 10.343], [1.561, 4.084, 10.342], [0.644, 8.862, 10.34], [6.158, 2.491, 10.338], [5.24, 7.269, 10.343], [10.757, 0.899, 10.342], [-3.036, 5.679, 10.34], [0.299, 1.628, 2.0], [-0.621, 6.408, 2.0], [4.898, 0.035, 2.0], [3.978, 4.815, 2.0], [3.058, 9.595, 2.0], [8.578, 3.222, 2.0], [7.658, 8.001, 2.0], [-1.658, 3.46, 2.441], [-2.578, 8.24, 2.441], [2.942, 1.867, 2.441], [2.022, 6.647, 2.441], [7.541, 0.274, 2.441], [6.621, 5.054, 2.441], [5.701, 9.833, 2.441], [0.004, 0.703, 2.009], [-0.916, 5.483, 2.009], [-1.836, 10.263, 2.009], [3.683, 3.89, 2.009], [2.764, 8.669, 2.009], [8.283, 2.296, 2.009], [7.363, 7.076, 2.009], [10.314, 3.192, 2.192], [-3.484, 7.972, 2.192], [2.035, 1.599, 2.192], [1.115, 6.379, 2.192], [6.634, 0.006, 2.192], [5.714, 4.786, 2.192], [4.794, 9.565, 2.192], [1.556, 0.225, 11.336], [0.635, 4.999, 11.335], [-0.284, 9.778, 11.332], [5.231, 3.406, 11.331], [4.313, 8.186, 11.335], [9.833, 1.817, 11.335], [8.917, 6.595, 11.334], [0.596, 0.038, 11.347], [-0.324, 4.811, 11.342], [-1.243, 9.589, 11.341], [4.272, 3.216, 11.34], [3.354, 7.996, 11.344], [8.874, 1.629, 11.344], [7.959, 6.406, 11.345], [2.299, 2.847, 11.077], [1.379, 7.624, 11.078], [6.894, 1.253, 11.075], [5.975, 6.03, 11.078], [5.052, 10.812, 11.078], [-2.3, 4.441, 11.076], [-3.224, 9.222, 11.079], [1.91, 1.964, 11.26], [0.988, 6.742, 11.26], [6.505, 0.37, 11.257], [5.584, 5.147, 11.258], [4.663, 9.929, 11.259], [10.188, 3.558, 11.259], [-3.612, 8.339, 11.261]], "held_atoms": [0, 1, 2, 3, 4, 5, 6, 7, 8, 9, 10, 11, 12, 13, 14, 15, 16, 17, 18, 19, 20, 21, 22, 23, 24, 25, 26, 27, 91, 92, 93, 94, 95, 96, 97, 98, 99, 100, 101, 102, 103, 104, 105, 106, 107, 108, 109, 110, 111, 112, 113, 114, 115, 116, 117, 118], "kicked_atoms": [84, 119, 126, 139, 146], "direction_of_the_kick": [0, 0, 1], "moves_of_over_0.2_Å_by_the_end_of_the_trial_at_17.04_eV": {"O 32": [0.34, 0.18, 0.08], "O 34": [-0.24, -0.09, 0.01], "Si 46": [0.23, 0.12, 0.0], "O 49": [0.12, -0.14, 0.1], "O 50": [0.02, 0.16, -0.25], "O 51": [-0.11, -0.14, 0.14], "O 52": [0.11, 0.26, 0.0], "O 53": [0.16, 0.14, -0.17], "O 54": [0.24, -0.1, 0.06], "O 55": [0.04, 0.01, 0.2], "O 58": [-0.12, -0.16, 0.13], "O 59": [0.15, -0.23, -0.05], "O 60": [0.28, 0.21, 0.04], "O 61": [0.25, -0.07, -0.26], "Si 63": [-0.05, -0.23, 0.02], "Si 64": [-0.25, -0.44, -0.1], "Si 65": [-0.57, -0.56, 0.06], "Si 66": [0.01, 0.21, 0.03], "Si 67": [-0.21, -0.44, -0.14], "Si 68": [-0.19, -0.65, 0.0], "Si 69": [0.37, 0.3, 0.12], "O 70": [-0.01, -0.39, 0.27], "O 71": [-0.39, -0.9, 0.56], "O 72": [-0.75, -1.03, 0.83], "O 74": [-0.46, -0.66, 0.4], "O 75": [-0.45, -1.08, 0.73], "O 76": [0.71, 0.27, -0.21], "O 77": [1.63, 1.59, 7.62], "O 78": [-0.18, 0.22, -0.01], "O 79": [-0.33, -0.89, -0.61], "O 80": [-0.75, -0.87, -0.7], "O 81": [0.2, 0.2, 0.08], "O 82": [-0.54, -0.37, -0.48], "O 83": [-0.56, -0.88, -0.85], "Si 84": [2.12, 1.85, 5.85], "Si 86": [-0.07, -0.59, 0.06], "Si 87": [-0.33, -0.57, 0.07], "Si 88": [0.17, 0.15, 0.02], "Si 89": [-0.23, -0.34, -0.01], "Si 90": [-0.15, -0.51, -0.07], "O 119": [3.89, 0.87, 3.39], "O 120": [0.2, -0.45, 0.29], "O 121": [0.4, -0.32, 0.14], "O 122": [0.39, -0.15, -0.01], "O 124": [-0.11, -0.15, -0.06], "O 125": [0.3, -0.1, -0.31], "H 126": [5.32, 0.24, 3.15], "H 127": [0.18, -0.24, 0.18], "H 128": [1.81, -0.41, 0.94], "H 129": [1.65, -0.16, 0.88], "H 131": [-0.01, -0.27, 0.27], "H 132": [0.34, 0.26, -0.12], "O 133": [0.38, -0.04, -0.29], "O 134": [0.01, -0.28, 0.39], "O 135": [-0.23, -0.25, 0.36], "O 138": [0.26, -0.06, 0.1], "O 139": [-0.13, 2.33, 5.15], "H 140": [1.7, 0.82, -0.67], "H 141": [0.23, -0.36, 0.27], "H 142": [0.06, -0.34, 0.08], "H 145": [0.33, -0.02, 0.3], "H 146": [-0.22, 3.87, 5.55]}}, "run_times": ["r²SCAN relaxation in VASP (147 atoms): 1,088 s on 32 vCPUs (AMD EPYC).", "single point in VASP (r²SCAN), 5 runs (141 to 147 atoms): 67 to 1,741 s each on 32 vCPUs (AMD EPYC, Intel Xeon).", "single points of a free atom or molecule in VASP, in several spin states (r²SCAN), 2 runs (5 to 6 atoms): 35 to 65 s each on 16 vCPUs (AMD EPYC, Intel Xeon).", "a leg of a r²SCAN trajectory in VASP, 9 runs (147 atoms): 1,118 to 4,723 s each on 32 vCPUs (AMD EPYC, Intel Xeon).", "single points in VASP (r²SCAN, r²SCAN+rVV10, PBEsol, RPBE), 2 runs (142 to 147 atoms): 190 to 789 s each on 32 vCPUs (AMD EPYC, Intel Xeon).", "single points of a free atom or molecule in VASP, in several spin states (r²SCAN, r²SCAN+rVV10, PBEsol, RPBE) (5 atoms): 69 s on 16 vCPUs (AMD EPYC).", "r²SCAN single point in VASP, with Bader's charges by critic2 (147 atoms): 115 s on 32 vCPUs (AMD EPYC).", "single points in VASP (r²SCAN, HSE06), 2 runs (142 to 147 atoms): 706 to 1,092 s each on 32 vCPUs (AMD EPYC, Intel Xeon).", "single points of a free atom or molecule in VASP, in several spin states (r²SCAN, HSE06) (5 atoms): 43 s on 16 vCPUs (AMD EPYC)."]}